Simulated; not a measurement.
{"formula": "Li2ZnCl4", "space_group": "Pnma", "property": "phonon spectrum", "method": {"name": "harmonic phonons by finite displacements in r²SCAN", "program": "The DFT code for the forces and phonopy 4.13 for the interpolation, with our own scripts for the force constants and sums", "known_error": "In our tests of r²SCAN on insulators without moments, the highest optical frequency at Γ, without any longitudinal shift, was typically 1.3% from the measured one (91 crystals) and the entropy at 298 K 1.2% (62), with nine in ten within about 6 and 4%, but one soft polar mode was 30% too low."}, "notes": ["The force constants are from frozen waves at 8 distinct wavevectors, on a superlattice that is at least 12 Å across.", "The LO–TO splitting is from Born charges and ε∞ found by perturbation theory with r²SCAN.", "The optical frequencies at Γ are without the shift of the longitudinal modes.", "The sums over the modes are given whether or not the crystal survives to each temperature, and leave out anharmonicity and thermal expansion.", "An instability between the calculated wavevectors could be missed, as could a weak one to a uniform strain.", "The Debye temperature is that of a Debye spectrum with the same mean frequency, and can lie far from the usual one, which rests on the sound waves.", "The dispersion's lines are in the reciprocal axes of the conventional cell, and run from Γ up to the wave that doubles the primitive cell. A point with * is interpolated, which is least sure for the lowest branches, and can make a real mode imaginary. At ζ = 0 the longitudinal modes have their shift for that direction.", "Wavevectors q are in the reciprocal axes of the conventional cell.", "The remaining notes are on the crystal's structure and ground state.", "The gap of a halide in r²SCAN is typically 25 to 35% too narrow, by our tests."], "values": {"has_imaginary_modes": false, "highest_frequency_cm-1": 370, "optical_frequencies_at_gamma_cm-1": [36, 47, 59, 62, 62, 66, 69, 72, 76, 84, 85, 87, 88, 98, 103, 104, 105, 107, 110, 110, 113, 114, 114, 125, 125, 129, 131, 131, 134, 137, 139, 143, 144, 146, 147, 150, 155, 155, 157, 158, 165, 166, 169, 175, 176, 183, 185, 186, 197, 200, 210, 210, 219, 225, 226, 231, 233, 241, 250, 252, 254, 264, 272, 273, 275, 279, 279, 281, 286, 290, 292, 306, 307, 311, 316, 317, 326, 330, 331, 334, 350], "highest_longitudinal_frequency_at_gamma_cm-1": 370, "frequencies_at_zone_boundary_cm-1": {"q = (1/2, 0, 0)": [25, 25, 27, 27, 47, 47, 61, 61, 69, 69, 80, 80, 80, 80, 88, 88, 101, 101, 103, 103, 109, 109, 112, 112, 114, 114, 118, 118, 130, 130, 133, 133, 143, 143, 145, 145, 147, 147, 155, 155, 156, 156, 162, 162, 171, 171, 172, 172, 186, 186, 200, 200, 202, 202, 219, 219, 224, 224, 230, 230, 253, 253, 260, 260, 274, 274, 275, 275, 283, 283, 284, 284, 303, 303, 304, 304, 318, 318, 323, 323, 334, 334, 349, 349], "q = (0, 1/2, 0)": [48, 48, 48, 48, 57, 57, 61, 61, 70, 70, 75, 75, 83, 83, 84, 84, 103, 103, 114, 114, 117, 117, 119, 119, 124, 124, 124, 124, 126, 126, 130, 130, 134, 134, 137, 137, 146, 146, 154, 154, 160, 160, 161, 161, 169, 169, 175, 175, 204, 204, 206, 206, 206, 206, 214, 214, 227, 227, 231, 231, 235, 235, 254, 254, 271, 271, 274, 274, 278, 278, 280, 280, 293, 293, 311, 311, 317, 317, 318, 318, 340, 340, 345, 345], "q = (0, 0, 1/2)": [49, 49, 51, 51, 58, 58, 66, 66, 74, 74, 82, 82, 84, 84, 87, 87, 95, 95, 96, 96, 109, 109, 111, 111, 116, 116, 118, 118, 123, 123, 128, 128, 140, 140, 141, 141, 143, 143, 154, 154, 165, 165, 165, 165, 168, 168, 180, 180, 191, 191, 195, 195, 211, 211, 212, 212, 222, 222, 229, 229, 241, 241, 257, 257, 270, 270, 278, 278, 280, 280, 286, 286, 293, 293, 293, 293, 306, 306, 324, 324, 344, 344, 353, 353], "q = (1/2, 1/2, 0)": [49, 49, 49, 49, 54, 54, 54, 54, 72, 72, 72, 72, 84, 84, 84, 84, 109, 109, 109, 109, 118, 118, 118, 118, 126, 126, 126, 126, 128, 128, 128, 128, 135, 135, 135, 135, 148, 148, 148, 148, 162, 162, 162, 162, 171, 171, 171, 171, 206, 206, 206, 206, 210, 210, 210, 210, 226, 226, 226, 226, 247, 247, 247, 247, 272, 272, 272, 272, 279, 279, 279, 279, 301, 301, 301, 301, 317, 317, 317, 317, 345, 345, 345, 345], "q = (1/2, 0, 1/2)": [52, 52, 54, 54, 61, 61, 62, 62, 74, 74, 81, 81, 83, 83, 86, 86, 94, 94, 97, 97, 111, 111, 112, 112, 117, 117, 119, 119, 120, 120, 122, 122, 141, 141, 141, 141, 144, 144, 154, 154, 166, 166, 166, 166, 167, 167, 179, 179, 192, 192, 194, 194, 210, 210, 211, 211, 223, 223, 228, 228, 248, 248, 257, 257, 274, 274, 274, 274, 278, 278, 285, 285, 293, 293, 293, 293, 299, 299, 337, 337, 340, 340, 347, 347], "q = (0, 1/2, 1/2)": [58, 58, 66, 66, 67, 67, 71, 71, 83, 83, 84, 84, 89, 89, 91, 91, 93, 93, 94, 94, 101, 101, 105, 105, 117, 117, 119, 119, 135, 135, 137, 137, 137, 137, 145, 145, 149, 149, 152, 152, 159, 159, 163, 163, 168, 168, 171, 171, 178, 178, 181, 181, 214, 214, 216, 216, 227, 227, 233, 233, 245, 245, 257, 257, 273, 273, 275, 275, 282, 282, 287, 287, 291, 291, 296, 296, 304, 304, 321, 321, 337, 337, 338, 338], "q = (1/2, 1/2, 1/2)": [61, 61, 61, 61, 68, 68, 68, 68, 83, 83, 83, 83, 90, 90, 90, 90, 95, 95, 95, 95, 103, 103, 103, 103, 118, 118, 118, 118, 139, 139, 139, 139, 141, 141, 141, 141, 150, 150, 150, 150, 160, 160, 160, 160, 170, 170, 170, 170, 179, 179, 179, 179, 215, 215, 215, 215, 229, 229, 229, 229, 251, 251, 251, 251, 274, 274, 274, 274, 287, 287, 287, 287, 292, 292, 292, 292, 312, 312, 312, 312, 338, 338, 338, 338]}, "dispersion_cm-1": {"(ζ, 0, 0)": {"ζ = 0": [0, 0, 0, 36, 47, 59, 62, 63, 66, 69, 72, 76, 84, 85, 87, 88, 98, 103, 104, 107, 107, 110, 111, 113, 114, 114, 125, 125, 129, 131, 132, 134, 137, 139, 143, 144, 146, 147, 155, 155, 157, 158, 158, 165, 166, 169, 175, 176, 185, 186, 197, 199, 200, 210, 217, 219, 225, 226, 231, 233, 250, 252, 254, 264, 272, 273, 275, 279, 279, 281, 286, 290, 292, 300, 307, 311, 316, 317, 324, 330, 331, 334, 350, 351], "ζ = 1/4*": [13, 14, 25, 33, 40, 59, 62, 62, 66, 71, 73, 77, 83, 84, 86, 89, 99, 103, 105, 105, 105, 110, 112, 113, 114, 114, 119, 124, 128, 132, 132, 134, 139, 142, 144, 145, 146, 148, 151, 155, 157, 159, 159, 164, 167, 170, 174, 175, 185, 186, 198, 199, 200, 207, 217, 221, 224, 226, 230, 231, 252, 253, 255, 263, 272, 274, 275, 277, 280, 282, 285, 288, 296, 301, 306, 309, 316, 318, 324, 326, 333, 334, 350, 350], "ζ = 1/2": [25, 25, 27, 27, 47, 47, 61, 61, 69, 69, 80, 80, 80, 80, 88, 88, 101, 101, 103, 103, 109, 109, 112, 112, 114, 114, 118, 118, 130, 130, 133, 133, 143, 143, 145, 145, 147, 147, 155, 155, 156, 156, 162, 162, 171, 171, 172, 172, 186, 186, 200, 200, 202, 202, 219, 219, 224, 224, 230, 230, 253, 253, 260, 260, 274, 274, 275, 275, 283, 283, 284, 284, 303, 303, 304, 304, 318, 318, 323, 323, 334, 334, 349, 349]}, "(0, ζ, 0)": {"ζ = 0": [0, 0, 0, 36, 47, 59, 62, 63, 66, 69, 72, 76, 84, 85, 87, 88, 98, 103, 105, 107, 108, 110, 111, 113, 114, 114, 125, 125, 129, 131, 134, 134, 139, 140, 143, 144, 146, 147, 150, 155, 155, 157, 158, 166, 169, 175, 176, 183, 185, 186, 192, 197, 200, 210, 211, 219, 225, 226, 231, 233, 241, 250, 254, 264, 272, 273, 275, 277, 279, 281, 286, 290, 292, 306, 307, 311, 316, 317, 326, 330, 331, 334, 350, 355], "ζ = 1/4*": [23, 24, 42, 46, 51, 62, 62, 67, 67, 67, 71, 73, 80, 87, 87, 87, 100, 104, 107, 107, 110, 112, 117, 117, 117, 120, 120, 125, 126, 131, 134, 135, 136, 136, 140, 144, 146, 148, 150, 150, 159, 159, 159, 164, 170, 171, 174, 181, 192, 195, 198, 201, 203, 209, 213, 215, 224, 227, 232, 236, 238, 245, 245, 266, 272, 272, 274, 278, 279, 279, 280, 287, 291, 301, 307, 313, 314, 317, 323, 325, 333, 336, 347, 352], "ζ = 1/2": [48, 48, 48, 48, 57, 57, 61, 61, 70, 70, 75, 75, 83, 83, 84, 84, 103, 103, 114, 114, 117, 117, 119, 119, 124, 124, 124, 124, 126, 126, 130, 130, 134, 134, 137, 137, 146, 146, 154, 154, 160, 160, 161, 161, 169, 169, 175, 175, 204, 204, 206, 206, 206, 206, 214, 214, 227, 227, 231, 231, 235, 235, 254, 254, 271, 271, 274, 274, 278, 278, 280, 280, 293, 293, 311, 311, 317, 317, 318, 318, 340, 340, 345, 345]}, "(0, 0, ζ)": {"ζ = 0": [0, 0, 0, 36, 47, 59, 62, 63, 66, 69, 72, 76, 84, 85, 87, 88, 98, 103, 104, 105, 107, 110, 111, 113, 114, 114, 125, 125, 129, 131, 131, 134, 137, 139, 144, 145, 146, 147, 150, 155, 155, 157, 158, 165, 166, 169, 175, 176, 183, 185, 197, 197, 203, 210, 210, 219, 226, 231, 233, 241, 241, 252, 254, 264, 272, 273, 275, 277, 279, 281, 286, 290, 292, 301, 306, 307, 311, 317, 326, 329, 331, 334, 348, 370], "ζ = 1/4*": [27, 28, 45, 57, 60, 62, 62, 65, 67, 75, 77, 80, 81, 82, 85, 87, 94, 94, 99, 100, 106, 108, 109, 112, 116, 117, 120, 123, 127, 129, 129, 130, 137, 140, 141, 143, 146, 146, 150, 155, 157, 159, 163, 165, 166, 170, 176, 182, 185, 186, 197, 205, 207, 209, 210, 211, 221, 230, 231, 237, 238, 254, 255, 264, 265, 273, 274, 277, 282, 284, 285, 286, 287, 293, 294, 305, 307, 315, 323, 329, 339, 340, 347, 364], "ζ = 1/2": [49, 49, 51, 51, 58, 58, 66, 66, 74, 74, 82, 82, 84, 84, 87, 87, 95, 95, 96, 96, 109, 109, 111, 111, 116, 116, 118, 118, 123, 123, 128, 128, 140, 140, 141, 141, 143, 143, 154, 154, 165, 165, 165, 165, 168, 168, 180, 180, 191, 191, 195, 195, 211, 211, 212, 212, 222, 222, 229, 229, 241, 241, 257, 257, 270, 270, 278, 278, 280, 280, 286, 286, 293, 293, 293, 293, 306, 306, 324, 324, 344, 344, 353, 353]}}, "density_of_states": {"bin_width_cm-1": 20, "percent_of_modes": [0, 1, 4, 8, 9, 10, 8, 9, 8, 4, 6, 5, 4, 6, 7, 5, 3, 3, 0]}, "mean_frequency_cm-1": 179, "mean_frequency_by_element_cm-1": {"Li": 222, "Zn": 151, "Cl": 164}, "debye_temperature_of_the_mean_frequency_K": 342, "widest_gap_cm-1": 0, "zero_point_energy_meV_per_atom": 33.2, "vibrational_free_energy_meV_per_atom": {"50 K": 33, "100 K": 29, "200 K": 10, "298 K": -19, "600 K": -152, "1000 K": -386}, "vibrational_entropy_J_per_K_mol_atoms": {"50 K": 3.7, "100 K": 11.3, "200 K": 24.1, "298 K": 33.0, "600 K": 49.8, "1000 K": 62.4}, "isochoric_heat_capacity_J_per_K_mol_atoms": {"50 K": 7.1, "100 K": 15.1, "200 K": 21.3, "298 K": 23.2, "600 K": 24.5, "1000 K": 24.8}, "isochoric_specific_heat_at_298_K_J_per_g_K": 0.734, "mean_on_site_force_constant_N_per_m": {"Li": 22, "Zn": 131, "Cl": 70}, "rms_displacement_along_one_axis_at_298_K_Å": {"Li": 0.189, "Zn": 0.136, "Cl": 0.139}, "rms_displacement_along_one_axis_at_0_K_Å": {"Li": 0.111, "Zn": 0.053, "Cl": 0.062}, "rms_displacement_by_axis_at_298_K_Å": {"Li": {"a": 0.192, "b": 0.194, "c": 0.182}, "Zn": {"a": 0.146, "b": 0.146, "c": 0.114}, "Cl": {"a": 0.143, "b": 0.144, "c": 0.129}}}, "measured": ["Measured on Li2ZnCl4 (Fd-3m): highest zone-centre phonon 291 cm⁻¹ (powder, FT-Raman spectroscopy)."], "structure": {"cell": {"a": 12.722, "b": 7.383, "c": 6.082}, "sites": [["Li", "4a", 0, 0, 0], ["Li", "4c", 0.2311, 0.25, 0.4943], ["Zn", "4c", 0.4113, 0.25, 0.9166], ["Cl", "4c", 0.074, 0.25, 0.7462], ["Cl", "4c", 0.411, 0.25, 0.2837], ["Cl", "8d", 0.1657, 0.5071, 0.2509]], "relaxed_in": "r²SCAN", "starting_structure": "a measured one from the Crystallography Open Database"}, "ground_state": {"method": "r²SCAN", "program": "dft", "energy_above_hull_meV_per_atom": 0, "magnetic_order": "none"}, "notes_on_the_results": {"notes": ["The zone's boundary is listed only where a wave doubles the cell. The softest mode there has 61% of its kinetic energy on Cl and 33% on Zn, and moves the atoms mostly along b.", "The spectrum has no gap wider than 6 cm⁻¹."]}, "run_times": {"this_property": ["r²SCAN single point (28 atoms, 32 k-points): 25 s on 4 vCPUs (AMD EPYC).", "r²SCAN single point, 114 runs: from 10 s (28 atoms, 32 k-points) to 27 s (56 atoms, 16 k-points) on 16 vCPUs (AMD EPYC), summing to 34 min.", "r²SCAN DFPT permittivity and Born charges with their ground state (28 atoms, 18 k-points, further k-points of its own for the field's response): 18 s on 16 vCPUs (AMD EPYC).", "phonopy, phonon spectrum and thermal properties from given force constants (28 atoms): 6 s on 4 vCPUs (AMD EPYC).", "phonopy, phonon density of states from given force constants (28 atoms): 3 s on 4 vCPUs (AMD EPYC).", "phonopy, phonon dispersion from given force constants (28 atoms): 2 s on 4 vCPUs (AMD EPYC).", "Together these used 9.2 vCPU-hours."]}}